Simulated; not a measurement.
{"series": "infrared bands: on several surfaces: HfBr₄ binds at X–H and loses Br as HBr", "what_changes": "the surface", "about": "These values are gathered from the members' own records, and the series may have further members that aren't given here. A pair of members is compared in the methods that have both. The methods disagree on it if two put it in opposite orders, each by more than any stated margin, and it's otherwise too close to tell if one is within that margin. Signs are counted likewise. A percentage is null where the mean size is within the margin. Agreement between methods doesn't show that they're right.", "quantities": [{"quantity": "the harmonic wavenumber of the highest heavy-atom stretch of OH on two A, after the step, in cm⁻¹", "methods_and_checks": ["Plane-wave PAW DFT on slabs in VASP 6.6.1, with each method's force constants at its own minimum, for the atoms around the named group alone. In the quantity's name, M stands for an added group's central atom, A for one of the face's own atoms other than C, N, O or a chalcogen, and Hal for a halogen. A mean is over r²SCAN+rVV10's modes of that motion, by our code's assignment, whatever their phase or intensity, so neither it nor a highest mode need be where a member's band peaks. The other methods' modes are matched to those. Anharmonicity, which these values lack, lowers a stretch of H by about 4%, or more if it's hydrogen-bonded. Against 27 measured bands of groups on oxides and nitrides, mostly as powders or films, r²SCAN+rVV10's wavenumbers (with anharmonicity for stretches of H, and otherwise harmonic) are a median 1.5% off, or 27 cm⁻¹, with 11 too high. 25 are within 6%, and the worst is 9% off. Of 24 differences of 20 cm⁻¹ or more between like bands, 19 have the right sign, and their median error is 60%. 2 more measured bands couldn't be matched with a calculated one. 1 hadn't finished, and couldn't turn the verdict. That missed our marks, which were a median of 2.5%, nine in ten within 6%, four signs in five, and differences to 50%."], "members": [{"member": "hydroxylated monoclinic HfO₂(-111), with 2.3 terminal OH and 2.3 bridging OH per nm²", "note": "Here it's the highest heavy-atom stretch of OH on two Hf.", "r²SCAN+rVV10": 491.0, "rev-vdW-DF2": 483.0, "PBEsol": 498.0}, {"member": "hydroxylated α-Al₂O₃(0001), with 15.3 bridging OH per nm²", "note": "Here it's the highest heavy-atom stretch of OH on two Al.", "r²SCAN+rVV10": 709.0, "rev-vdW-DF2": 698.0, "PBEsol": 698.0}], "agreement": {"margin": 10.0, "all methods": {"on_each_member's_sign": {"agree": 2, "disagree": 0}, "on_each_pair's_order": {"agree": 1, "disagree": 0}}, "rev-vdW-DF2 against r²SCAN+rVV10": {"on_each_member's_sign": {"agree": 2, "disagree": 0}, "on_each_pair's_order": {"agree": 1, "disagree": 0}, "mean_difference": -9.5, "mean_absolute_difference_as_percent_of_the_mean_size": 1.6, "mean_absolute_difference_in_changes_between_members_as_percent_of_their_mean_size": 1.4}, "PBEsol against r²SCAN+rVV10": {"on_each_member's_sign": {"agree": 2, "disagree": 0}, "on_each_pair's_order": {"agree": 1, "disagree": 0}, "mean_difference": -2.0, "mean_absolute_difference_as_percent_of_the_mean_size": 1.5, "mean_absolute_difference_in_changes_between_members_as_percent_of_their_mean_size": 8.3}}}]}